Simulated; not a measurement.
{"formula": "Y2ScZrO", "space_group": "P4/mmm", "property": "electric field gradients and quadrupole couplings", "method": {"name": "r²SCAN", "program": "dft", "known_error": "In our tests on 74 crystals, none a known magnet or with a U, 83 quadrupole couplings lay typically 10% from the measured ones, but small ones can be far off, and in four salts with nearly degenerate d orbitals Fe's Mössbauer splittings were mostly 1.6 to 3 times too large."}, "notes": ["The gradients are for atoms at rest. Vzz is the tensor's principal value of largest size. A coupling is the size of eQVzz/h, for the isotope's tabulated quadrupole moment Q (Stone, IAEA, INDC(NDS)-0833, 2021).", "The gradients are those of the magnetic state, whose order, uneven filling of the orbitals or slight distortion can give a site a gradient or an asymmetry that the structure's symmetry forbids. Where it makes a site's atoms differ, the largest is given. An NQR line leaves out the hyperfine field of that order, which would split it."], "caution": "Some of these results are doubtful; see the notes after them.", "values": {"sites": {"Y": {"Vzz_1e21_V_per_m2": 4.61, "asymmetry": 0.43}, "Sc": {"Vzz_1e21_V_per_m2": 2.02, "asymmetry": 0.0, "Vzz_axis": "along c", "isotope": "45Sc", "quadrupole_coupling_size_MHz": 10.7, "highest_NQR_line_MHz": 2.3}, "Zr": {"Vzz_1e21_V_per_m2": -7.21, "asymmetry": 0.0, "isotope": "91Zr", "quadrupole_coupling_size_MHz": 30.7, "highest_NQR_line_MHz": 9.21}, "O": {"Vzz_1e21_V_per_m2": -0.88, "asymmetry": 0.0, "isotope": "17O", "quadrupole_coupling_size_MHz": 0.542, "highest_NQR_line_MHz": 0.163}}}, "structure": {"cell": {"a": 4.917, "c": 4.466}, "sites": [["Y", "2e", 0, 0.5, 0.5], ["Sc", "1a", 0, 0, 0], ["Zr", "1c", 0.5, 0.5, 0], ["O", "1d", 0.5, 0.5, 0.5]], "relaxed_in": "r²SCAN", "starting_structure": "a calculated one from the Alexandria database"}, "ground_state": {"method": "r²SCAN", "program": "dft", "energy_above_hull_meV_per_atom": 143, "magnetic_order": "antiferromagnetic", "kind_of_order_is_decided_in_this_method": false}, "notes_on_the_results": {"notes": ["At Y, Zr and O, a coarser mesh of k-points may change the gradient by up to a quarter, or by 0.04 × 10²¹ V/m² where it is small.", "The remaining notes are on the crystal's structure and ground state.", "The magnetic order is undecided, since the lowest states are too close to rank with confidence. Only some starts reach its moments, and DFT often gives such a metal moments that the real one lacks, so this one's may not be real."]}, "run_times": {"this_property": ["r²SCAN single point with electric field gradients, 2 runs (10 atoms, spin-polarised): 59 s (882 k-points) and 63 s (1,800 k-points) on 16 vCPUs (Intel Xeon)."]}}